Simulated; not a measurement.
{"formula": "Y2Rh5P2", "space_group": "P4/mmm", "property": "orbital make-up of the electronic states", "method": {"name": "r²SCAN, with Löwdin's projections of the states", "program": "our DFT code", "known_error": "In our tests on 61 crystals, our DFT code and VASP agreed within 0.05 eV on a centre and 1 point on a share nine times in ten, but another choice of orbitals often changes a share by 10 to 60% of itself, and typically moves a centre by 0.1 eV, or by 0.3 for an early metal's d and 0.7 for a metal's p."}, "notes": ["Our DFT code projects the states on free atoms' orbitals, made orthogonal by Löwdin's method, and our own script averages over energy, so counts and shares are approximate.", "A shell's centre is the mean energy of the middle 80% of its filled states, over all its element's atoms, and its marks are the means around their 10% and 90% points. Its count includes its share of the bonds, so a formally empty shell has one too.", "Energies are from the Fermi level, and states are counted down to −12 eV, or −17 for Y 4d and P 3p. A shell may have gaps between its marks, so its centre is a mean and needn't be a level. Weight in a distant band can pull a mark far out, and the centre too.", "Densities of states are of both spins, and are converged to about 5%, except beside narrow peaks and in dips. Those at the Fermi level are averaged over about 0.1 eV, so beside a steep edge they take in its tail.", "The rest of the states lies in shells that aren't named, such as most elements' outer s, or in no orbital, as between the atoms. Most metals' empty p shells aren't projected on, so their neighbours' counts and shares take in part of that weight.", "The d shell of Y is wide enough to take in part of the neighbours' states, so its weight in the filled states and at the Fermi level can be too high."], "values": {"filled_shells": {"Y 4d": {"electrons_per_atom": 2.0, "centre_eV": -2.85, "lower_mark_eV": -6.6, "upper_mark_eV": -0.7}, "Rh 4d": {"electrons_per_atom": 8.3, "centre_eV": -2.62, "lower_mark_eV": -5.0, "upper_mark_eV": -0.9}, "P 3p": {"electrons_per_atom": 3.4, "centre_eV": -5.18, "lower_mark_eV": -7.1, "upper_mark_eV": -1.5}}, "states_at_the_fermi_level_per_eV_per_atom": 0.36, "mean_states_per_eV_per_atom_in_ranges_from_the_fermi_level": {"−1.5 to 0 eV": 0.89, "−0.3 to 0 eV": 0.57, "0 to 0.3 eV": 0.3, "0 to 1.5 eV": 0.36}, "shares_at_the_fermi_level_percent": {"Rh 4d": 60, "Y 4d": 12, "P 3p": 9, "the rest": 19}, "states_at_the_fermi_level_per_eV_per_atom_of_its_element": {"Y 4d": 0.2, "Rh 4d": 0.39, "P 3p": 0.14}}, "structure": {"cell": {"a": 4.075, "c": 8.69}, "sites": [["Y", "1a", 0, 0, 0], ["Y", "1b", 0, 0, 0.5], ["Rh", "1c", 0.5, 0.5, 0], ["Rh", "4i", 0, 0.5, 0.2423], ["P", "2h", 0.5, 0.5, 0.3592]], "relaxed_in": "r²SCAN", "starting_structure": "a calculated one from the Alexandria database"}, "ground_state": {"method": "r²SCAN", "program": "our DFT code", "energy_above_hull_meV_per_atom": 12, "magnetic_order": "none"}, "notes_on_the_results": {"notes": ["Within 1.5 eV of the Fermi level the density of states, per eV and atom and averaged over about 0.1 eV, is highest (1.46) at the lower end of that range. Within 1.5 eV of the Fermi level it is lowest (0.23) at the upper end of that range."]}, "run_times": {"this_property": ["Our DFT code, r²SCAN single point with density of states (9 atoms, 324 k-points, 2,048-point k-mesh for the density of states): 14 s on 16 vCPUs (AMD EPYC)."]}}